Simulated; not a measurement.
{"material": "amorphous Hf₀.₈Al₀.₂O₁.₉ on Si", "family": "amorphous insulators on silicon, germanium and other cubic channels", "design": {"channel": "Si", "host": "Hf", "guest": "Al", "share": 0.2, "nitrogen": 0}, "what": "one periodic stack of amorphous Hf₀.₈Al₀.₂O₁.₉ and Si(001), with two interfaces", "formula": "Al8Hf32O92Si88", "method": "A stack is periodic, with two abrupt interfaces on Si(001), and has no native oxide, interlayer, hydrogen or fixed charge. The insulator has just enough extra anions to take the electrons of the faces' cut bonds. The insulator was melted and quenched between the faces by the learned potential PET-MAD, with every mass set to 25 u, under restraints that keep the channel whole, its back bonds free of anions, the anions apart and the film unpolarised. Then r²SCAN relaxed it for up to about eight steps at one k-point, with the channel's inner planes held, and lined up the two sides by the potentials at their atoms. The insulator's edges are medians over 6 cells of the glass alone, which PET-MAD quenched and r²SCAN relaxed. They are from PBE0 with 1/ε∞ of exact exchange, in one snapshot of PET-MAD's zero-point and 300 K vibrations. The channel's edges are HSE06's at r²SCAN's lattice, with the valence edge raised as spin–orbit coupling raises r²SCAN's. The code is our DFT code, but for the channel's lattice and spin–orbit shift and the glass's ε∞, which are VASP's.", "check_against_measurements": {"summary": "This method failed its check, against internal photoemission from one group on 12 channels and photoemission from seven groups on silicon. Between channels, a change in the insulator's conduction edge over the channel's valence edge was 0.68 eV off (root mean square), where 0.5 was allowed and predicting no change gives 0.70. A change of insulator was 0.69 eV off for electrons, against 0.64, and 0.87 for holes, against 0.92. Without silica, both were about twice as far off as predicting no change. Against internal photoemission, the conduction edges of insulators other than silica lay 0.5 eV too low on silicon, on average, and 0.5 eV too high on germanium. Barriers for holes were 0.7 eV too high on average, and Al₂O₃'s and HfO₂'s on silicon 0.9 to 2.3 eV too high. Nine of the alloy channels weren't compared, SiGe among them. The channel's gap, which the barrier for electrons subtracts, is unchecked, as are the density, the permittivity and the bonds.", "properties": {}}, "caveats": ["The potential feels no long-range field, and it sets where the ions near the interface end up, and so the interface's dipole. Melting eight pairs again in r²SCAN moved their mean barriers by up to 0.7 eV, and the standard errors leave that out.", "A stack has a gap if r²SCAN gives it over 0.3 eV at its one k-point. The others are averaged in, and the mean is unsound if they are the majority.", "By our own rule, a cell is partly crystallised if its cations' strongest Bragg peak is over half a perfect crystal's. Glassy ones have 0.15 to 0.4 of it, and some lie between.", "The hybrid's gaps of these glasses can miss those of real films by about 2 eV either way. Silica's is 9.9 eV against a measured 8.9 (Afanas'ev and Stesmans, 2000)."], "against_photoemission": "This very pair wasn't compared. In the check's HfO₂ on Si, the insulator's conduction edge over the channel's valence edge is 0.65 eV below the median of 3 series of measurements (whose values span 0.1 eV), and the barrier for holes is 1.12 eV above the median of 6 series of measurements (whose values span 0.6 eV). In the check's Hf₀.₉Si₀.₁O₂ on Si, the insulator's conduction edge over the channel's valence edge is 0.25 eV below one group's measured value, and the barrier for holes is 0.63 eV above one group's measured value. This design may miss by another amount.", "this_stack": {"electron_barrier_ev": 1.52, "hole_barrier_ev": 3.753, "r2scan_gap_at_one_k_point_ev": 1.244}, "mean_of_all_stacks": {"electron_barrier_ev": 1.448, "hole_barrier_ev": 3.825, "percent_with_a_gap": 100.0}, "partly_crystallised": false, "strongest_bragg_peak_of_the_cations": 0.185, "mean_atom_of_the_channel_faces": {"bonds_to_insulator_anions": 2.0, "bonds_to_insulator_cations": 0.0, "bonds_along_the_face": 0.0, "share_with_under_four_bonds": 0.0}, "largest_force_left_ev_angstrom": 0.06, "quench_ps": 13.8, "structure_from_learned_potential": {"lattice_angstrom": [[10.88, 0.0, 0.0], [0.0, 10.88, 0.0], [0.0, 0.0, 30.78]], "sites_fractional": [["Si", 0.0163, 0.0036, 0.4439], ["Si", 0.2226, 0.2105, 0.441], ["Si", 0.043, 0.5663, 0.4443], ["Si", 0.2573, 0.7556, 0.4292], ["Si", 0.4544, 0.9631, 0.4423], ["Si", 0.7761, 0.2574, 0.4491], ["Si", 0.516, 0.5193, 0.4429], ["Si", 0.7177, 0.7306, 0.4449], ["Si", 0.1246, 0.3833, 0.4049], ["Si", 0.3698, 0.1172, 0.3963], ["Si", 0.1208, 0.8795, 0.3929], ["Si", 0.3844, 0.6204, 0.3932], ["Si", 0.6358, 0.3745, 0.4031], ["Si", 0.8754, 0.1202, 0.4009], ["Si", 0.6154, 0.8723, 0.4002], ["Si", 0.8758, 0.6357, 0.4005], ["Si", 0.0003, 0.2529, 0.357], ["Si", 0.2486, 0.0003, 0.3505], ["Si", 0.9956, 0.7511, 0.3522], ["Si", 0.2491, 0.4943, 0.3544], ["Si", 0.5041, 0.2514, 0.3566], ["Si", 0.7467, 0.9992, 0.3561], ["Si", 0.5023, 0.7518, 0.3516], ["Si", 0.7539, 0.5011, 0.3558], ["Si", 0.125, 0.125, 0.3093], ["Si", 0.375, 0.375, 0.3093], ["Si", 0.125, 0.625, 0.3093], ["Si", 0.375, 0.875, 0.3093], ["Si", 0.625, 0.125, 0.3093], ["Si", 0.875, 0.375, 0.3093], ["Si", 0.625, 0.625, 0.3093], ["Si", 0.875, 0.875, 0.3093], ["Si", 0.0, 0.0, 0.2651], ["Si", 0.25, 0.25, 0.2651], ["Si", 0.0, 0.5, 0.2651], ["Si", 0.25, 0.75, 0.2651], ["Si", 0.5, 0.0, 0.2651], ["Si", 0.75, 0.25, 0.2651], ["Si", 0.5, 0.5, 0.2651], ["Si", 0.75, 0.75, 0.2651], ["Si", 0.125, 0.375, 0.2209], ["Si", 0.375, 0.125, 0.2209], ["Si", 0.125, 0.875, 0.2209], ["Si", 0.375, 0.625, 0.2209], ["Si", 0.625, 0.375, 0.2209], ["Si", 0.875, 0.125, 0.2209], ["Si", 0.625, 0.875, 0.2209], ["Si", 0.875, 0.625, 0.2209], ["Si", 0.0, 0.25, 0.1767], ["Si", 0.25, 0.0, 0.1767], ["Si", 0.0, 0.75, 0.1767], ["Si", 0.25, 0.5, 0.1767], ["Si", 0.5, 0.25, 0.1767], ["Si", 0.75, 0.0, 0.1767], ["Si", 0.5, 0.75, 0.1767], ["Si", 0.75, 0.5, 0.1767], ["Si", 0.125, 0.125, 0.1325], ["Si", 0.375, 0.375, 0.1325], ["Si", 0.125, 0.625, 0.1325], ["Si", 0.375, 0.875, 0.1325], ["Si", 0.625, 0.125, 0.1325], ["Si", 0.875, 0.375, 0.1325], ["Si", 0.625, 0.625, 0.1325], ["Si", 0.875, 0.875, 0.1325], ["Si", 0.0053, 0.9972, 0.088], ["Si", 0.2529, 0.2443, 0.0882], ["Si", 0.0048, 0.4964, 0.0877], ["Si", 0.2504, 0.7478, 0.0878], ["Si", 0.5056, 0.9966, 0.0874], ["Si", 0.7505, 0.2469, 0.0882], ["Si", 0.505, 0.4991, 0.0873], ["Si", 0.7503, 0.7452, 0.0856], ["Si", 0.1289, 0.3671, 0.0439], ["Si", 0.3837, 0.1236, 0.0436], ["Si", 0.1283, 0.8713, 0.0421], ["Si", 0.3757, 0.6219, 0.0438], ["Si", 0.6309, 0.372, 0.0425], ["Si", 0.8774, 0.1211, 0.0453], ["Si", 0.625, 0.8726, 0.0397], ["Si", 0.8783, 0.6137, 0.0419], ["Si", 0.9858, 0.2573, 0.0004], ["Si", 0.2785, 0.9794, 0.0011], ["Si", 0.9838, 0.7586, 0.9995], ["Si", 0.2785, 0.4687, 0.0015], ["Si", 0.4899, 0.2658, 0.998], ["Si", 0.7821, 0.9759, 0.9992], ["Si", 0.4747, 0.7644, 0.998], ["Si", 0.779, 0.4651, 0.9963], ["Hf", 0.896, 0.8896, 0.6874], ["Hf", 0.7894, 0.3873, 0.6131], ["Al", 0.0682, 0.8108, 0.909], ["O", 0.1688, 0.8364, 0.7846], ["O", 0.0807, 0.6476, 0.5875], ["O", 0.7979, 0.0186, 0.5474], ["O", 0.622, 0.6409, 0.7581], ["O", 0.6004, 0.1535, 0.7597], ["O", 0.8222, 0.6997, 0.8219], ["O", 0.5954, 0.6214, 0.8489], ["O", 0.0239, 0.146, 0.8741], ["O", 0.8698, 0.5094, 0.5706], ["O", 0.841, 0.5295, 0.7507], ["Al", 0.134, 0.1119, 0.9184], ["Hf", 0.495, 0.5779, 0.6134], ["Al", 0.5097, 0.2397, 0.8045], ["Hf", 0.2261, 0.7288, 0.8361], ["O", 0.3859, 0.4542, 0.5814], ["O", 0.9014, 0.2791, 0.5722], ["O", 0.7997, 0.0458, 0.7317], ["Hf", 0.9745, 0.0947, 0.7645], ["O", 0.8047, 0.2031, 0.901], ["Hf", 0.4875, 0.0227, 0.6959], ["O", 0.2205, 0.2672, 0.899], ["Hf", 0.1671, 0.4409, 0.9024], ["O", 0.6678, 0.3971, 0.7113], ["O", 0.1559, 0.4009, 0.7419], ["O", 0.8659, 0.7584, 0.7314], ["Hf", 0.2553, 0.3961, 0.6874], ["O", 0.9191, 0.2727, 0.7384], ["O", 0.2335, 0.7881, 0.9011], ["O", 0.8459, 0.7981, 0.5715], ["O", 0.9922, 0.4243, 0.9024], ["O", 0.6864, 0.1858, 0.4831], ["Hf", 0.985, 0.4275, 0.7717], ["Hf", 0.9715, 0.7554, 0.7907], ["Hf", 0.5071, 0.2449, 0.619], ["O", 0.1162, 0.1127, 0.4557], ["O", 0.6189, 0.6216, 0.4589], ["O", 0.3091, 0.0412, 0.7149], ["O", 0.7492, 0.7634, 0.9058], ["Hf", 0.2702, 0.4797, 0.7898], ["O", 0.219, 0.5168, 0.9568], ["O", 0.15, 0.0995, 0.7852], ["O", 0.236, 0.546, 0.8549], ["O", 0.6109, 0.4149, 0.6087], ["Hf", 0.172, 0.0653, 0.6621], ["O", 0.0138, 0.7723, 0.6552], ["O", 0.1887, 0.2458, 0.6619], ["O", 0.3754, 0.8546, 0.8349], ["O", 0.9215, 0.9355, 0.7919], ["Al", 0.3586, 0.0966, 0.5213], ["Hf", 0.3351, 0.3789, 0.5277], ["O", 0.364, 0.7212, 0.6053], ["O", 0.7731, 0.7509, 0.6561], ["O", 0.9802, 0.5555, 0.4913], ["O", 0.8409, 0.525, 0.6539], ["O", 0.7698, 0.0269, 0.9494], ["O", 0.025, 0.963, 0.92], ["O", 0.8756, 0.8612, 0.9953], ["O", 0.4635, 0.8926, 0.7503], ["O", 0.5483, 0.2103, 0.9533], ["Hf", 0.7448, 0.6165, 0.7039], ["O", 0.3837, 0.1177, 0.8044], ["O", 0.9764, 0.9347, 0.4882], ["O", 0.721, 0.5117, 0.9502], ["O", 0.3942, 0.0868, 0.6365], ["O", 0.35, 0.8559, 0.455], ["O", 0.525, 0.9691, 0.9077], ["Hf", 0.5112, 0.7585, 0.7934], ["Hf", 0.6313, 0.0959, 0.5343], ["O", 0.3863, 0.3704, 0.9864], ["O", 0.5921, 0.1642, 0.6732], ["O", 0.2513, 0.0351, 0.9522], ["Hf", 0.8738, 0.1152, 0.6032], ["O", 0.2242, 0.5591, 0.6635], ["O", 0.4825, 0.0317, 0.4903], ["O", 0.2976, 0.2174, 0.4889], ["O", 0.3855, 0.4496, 0.7367], ["O", 0.3555, 0.3347, 0.8172], ["O", 0.0923, 0.3405, 0.8214], ["O", 0.1553, 0.3886, 0.5294], ["O", 0.3572, 0.6461, 0.7922], ["O", 0.5591, 0.9492, 0.5703], ["O", 0.4331, 0.3652, 0.6636], ["O", 0.5122, 0.7016, 0.9518], ["O", 0.6463, 0.8745, 0.8145], ["Hf", 0.7416, 0.2262, 0.713], ["O", 0.0863, 0.5934, 0.7866], ["Hf", 0.9105, 0.6614, 0.6086], ["O", 0.4437, 0.21, 0.553], ["O", 0.0275, 0.717, 0.9519], ["Hf", 0.681, 0.8512, 0.608], ["Al", 0.7599, 0.8228, 0.8535], ["O", 0.2438, 0.0478, 0.8726], ["Hf", 0.3515, 0.9311, 0.9031], ["O", 0.7893, 0.9826, 0.8659], ["Al", 0.5181, 0.4505, 0.7046], ["Hf", 0.3896, 0.9138, 0.6023], ["Hf", 0.1865, 0.7112, 0.6325], ["Hf", 0.9736, 0.4047, 0.5268], ["O", 0.8572, 0.4281, 0.823], ["O", 0.0443, 0.7625, 0.8546], ["O", 0.3754, 0.8718, 0.9807], ["O", 0.6687, 0.1915, 0.5878], ["Hf", 0.6363, 0.1116, 0.9091], ["O", 0.6152, 0.6879, 0.5892], ["O", 0.2988, 0.9865, 0.554], ["O", 0.2379, 0.8951, 0.6417], ["O", 0.433, 0.4648, 0.483], ["O", 0.883, 0.3253, 0.4773], ["O", 0.8811, 0.3589, 0.9859], ["Hf", 0.9203, 0.2981, 0.8643], ["Al", 0.8584, 0.8815, 0.5211], ["Hf", 0.7183, 0.0516, 0.8029], ["O", 0.0456, 0.1871, 0.96], ["O", 0.8557, 0.1699, 0.8099], ["Hf", 0.638, 0.6339, 0.9135], ["O", 0.1616, 0.659, 0.4537], ["O", 0.0386, 0.0637, 0.6171], ["Hf", 0.2978, 0.9734, 0.7772], ["O", 0.5356, 0.893, 0.6535], ["O", 0.7559, 0.8066, 0.4876], ["O", 0.7952, 0.9788, 0.6403], ["O", 0.6032, 0.1529, 0.8446], ["O", 0.8271, 0.2393, 0.653], ["Al", 0.8961, 0.0539, 0.9033], ["O", 0.0381, 0.0092, 0.7055], ["Hf", 0.7046, 0.5231, 0.8041], ["O", 0.5978, 0.3814, 0.8012], ["O", 0.5588, 0.5873, 0.6757], ["Hf", 0.2273, 0.2032, 0.8347]]}, "structure_after_r2scan": {"lattice_angstrom": [[10.88, 0.0, 0.0], [0.0, 10.88, 0.0], [0.0, 0.0, 30.78]], "sites_fractional": [["Si", 0.0146, 0.0059, 0.4432], ["Si", 0.2191, 0.2128, 0.4393], ["Si", 0.0409, 0.5688, 0.4444], ["Si", 0.2552, 0.7558, 0.4291], ["Si", 0.4498, 0.9635, 0.441], ["Si", 0.774, 0.2598, 0.4489], ["Si", 0.5153, 0.5226, 0.4425], ["Si", 0.7151, 0.7338, 0.445], ["Si", 0.1229, 0.3862, 0.4054], ["Si", 0.3676, 0.1191, 0.3955], ["Si", 0.119, 0.8798, 0.3931], ["Si", 0.3828, 0.6214, 0.3933], ["Si", 0.6346, 0.3765, 0.4036], ["Si", 0.8733, 0.1221, 0.4013], ["Si", 0.6136, 0.8741, 0.4], ["Si", 0.8744, 0.638, 0.4009], ["Si", 0.9999, 0.253, 0.3569], ["Si", 0.2473, 0.9994, 0.3502], ["Si", 0.995, 0.7511, 0.352], ["Si", 0.2488, 0.4948, 0.3542], ["Si", 0.5046, 0.252, 0.3563], ["Si", 0.7466, 0.9996, 0.3558], ["Si", 0.5015, 0.7517, 0.3514], ["Si", 0.7537, 0.5019, 0.3558], ["Si", 0.125, 0.125, 0.3093], ["Si", 0.375, 0.375, 0.3093], ["Si", 0.125, 0.625, 0.3093], ["Si", 0.375, 0.875, 0.3093], ["Si", 0.625, 0.125, 0.3093], ["Si", 0.875, 0.375, 0.3093], ["Si", 0.625, 0.625, 0.3093], ["Si", 0.875, 0.875, 0.3093], ["Si", 0.0, 0.0, 0.2651], ["Si", 0.25, 0.25, 0.2651], ["Si", 0.0, 0.5, 0.2651], ["Si", 0.25, 0.75, 0.2651], ["Si", 0.5, 0.0, 0.2651], ["Si", 0.75, 0.25, 0.2651], ["Si", 0.5, 0.5, 0.2651], ["Si", 0.75, 0.75, 0.2651], ["Si", 0.125, 0.375, 0.2209], ["Si", 0.375, 0.125, 0.2209], ["Si", 0.125, 0.875, 0.2209], ["Si", 0.375, 0.625, 0.2209], ["Si", 0.625, 0.375, 0.2209], ["Si", 0.875, 0.125, 0.2209], ["Si", 0.625, 0.875, 0.2209], ["Si", 0.875, 0.625, 0.2209], ["Si", 0.0, 0.25, 0.1767], ["Si", 0.25, 0.0, 0.1767], ["Si", 0.0, 0.75, 0.1767], ["Si", 0.25, 0.5, 0.1767], ["Si", 0.5, 0.25, 0.1767], ["Si", 0.75, 0.0, 0.1767], ["Si", 0.5, 0.75, 0.1767], ["Si", 0.75, 0.5, 0.1767], ["Si", 0.125, 0.125, 0.1325], ["Si", 0.375, 0.375, 0.1325], ["Si", 0.125, 0.625, 0.1325], ["Si", 0.375, 0.875, 0.1325], ["Si", 0.625, 0.125, 0.1325], ["Si", 0.875, 0.375, 0.1325], ["Si", 0.625, 0.625, 0.1325], ["Si", 0.875, 0.875, 0.1325], ["Si", 0.0037, 0.9985, 0.0883], ["Si", 0.2513, 0.2461, 0.0885], ["Si", 0.0031, 0.4979, 0.0879], ["Si", 0.2494, 0.7493, 0.0881], ["Si", 0.5042, 0.9978, 0.0876], ["Si", 0.7493, 0.2481, 0.0886], ["Si", 0.5038, 0.5003, 0.0876], ["Si", 0.7494, 0.7468, 0.0858], ["Si", 0.1267, 0.3686, 0.0441], ["Si", 0.3817, 0.1255, 0.0441], ["Si", 0.1262, 0.8729, 0.0423], ["Si", 0.3742, 0.624, 0.0442], ["Si", 0.6291, 0.3737, 0.0429], ["Si", 0.8758, 0.1228, 0.0457], ["Si", 0.6233, 0.8744, 0.0396], ["Si", 0.8772, 0.6169, 0.042], ["Si", 0.9824, 0.26, 0.001], ["Si", 0.2749, 0.983, 0.002], ["Si", 0.9822, 0.7621, 0.9997], ["Si", 0.2761, 0.4714, 0.0028], ["Si", 0.4866, 0.2687, 0.9992], ["Si", 0.7806, 0.9784, 1.0], ["Si", 0.4707, 0.768, 0.9985], ["Si", 0.7767, 0.4684, 0.9976], ["Hf", 0.889, 0.9025, 0.6877], ["Hf", 0.7949, 0.4007, 0.6156], ["Al", 0.0645, 0.8177, 0.9093], ["O", 0.1656, 0.8473, 0.7844], ["O", 0.0815, 0.6625, 0.5889], ["O", 0.7907, 0.0237, 0.5476], ["O", 0.6169, 0.6504, 0.7586], ["O", 0.5991, 0.1667, 0.7615], ["O", 0.8172, 0.7121, 0.823], ["O", 0.5935, 0.6275, 0.8502], ["O", 0.0222, 0.154, 0.8739], ["O", 0.8764, 0.5192, 0.5724], ["O", 0.8399, 0.5446, 0.7519], ["Al", 0.1306, 0.1174, 0.9189], ["Hf", 0.4904, 0.5806, 0.6151], ["Al", 0.5055, 0.2483, 0.8062], ["Hf", 0.2214, 0.7378, 0.8357], ["O", 0.3978, 0.4369, 0.5824], ["O", 0.8952, 0.2882, 0.5731], ["O", 0.795, 0.0559, 0.7315], ["Hf", 0.9707, 0.1054, 0.7647], ["O", 0.8016, 0.2096, 0.9012], ["Hf", 0.4801, 0.0353, 0.6929], ["O", 0.2169, 0.276, 0.8998], ["Hf", 0.1638, 0.4493, 0.9032], ["O", 0.6673, 0.4111, 0.7132], ["O", 0.151, 0.4152, 0.7422], ["O", 0.8573, 0.7722, 0.7318], ["Hf", 0.2538, 0.4061, 0.6886], ["O", 0.9131, 0.2837, 0.7392], ["O", 0.2292, 0.7957, 0.9007], ["O", 0.8427, 0.8057, 0.5716], ["O", 0.9898, 0.4294, 0.9031], ["O", 0.6829, 0.1895, 0.4834], ["Hf", 0.98, 0.4386, 0.7724], ["Hf", 0.965, 0.7651, 0.7913], ["Hf", 0.5002, 0.2633, 0.6156], ["O", 0.1165, 0.113, 0.4556], ["O", 0.6172, 0.6244, 0.4597], ["O", 0.3029, 0.0524, 0.7141], ["O", 0.7411, 0.7707, 0.9075], ["Hf", 0.2666, 0.4876, 0.7908], ["O", 0.2173, 0.5209, 0.9577], ["O", 0.1456, 0.109, 0.7855], ["O", 0.2316, 0.5547, 0.8552], ["O", 0.6173, 0.4236, 0.6113], ["Hf", 0.1651, 0.0757, 0.6616], ["O", 0.0109, 0.7843, 0.657], ["O", 0.1877, 0.2557, 0.6628], ["O", 0.3725, 0.8616, 0.8347], ["O", 0.9178, 0.9461, 0.7914], ["Al", 0.3524, 0.099, 0.5191], ["Hf", 0.3331, 0.3793, 0.5262], ["O", 0.3606, 0.7268, 0.6063], ["O", 0.7692, 0.7611, 0.6565], ["O", 0.9766, 0.5602, 0.4917], ["O", 0.8455, 0.5382, 0.6561], ["O", 0.7666, 0.0336, 0.9503], ["O", 0.0219, 0.9701, 0.9198], ["O", 0.8748, 0.8651, 0.9938], ["O", 0.4582, 0.9025, 0.7491], ["O", 0.544, 0.2156, 0.9537], ["Hf", 0.7416, 0.6282, 0.705], ["O", 0.3794, 0.1258, 0.805], ["O", 0.9724, 0.941, 0.4882], ["O", 0.7175, 0.5165, 0.9516], ["O", 0.3916, 0.0969, 0.6344], ["O", 0.3475, 0.8561, 0.4551], ["O", 0.5219, 0.975, 0.9074], ["Hf", 0.5042, 0.7709, 0.7924], ["Hf", 0.6223, 0.0993, 0.5333], ["O", 0.3829, 0.3729, 0.9871], ["O", 0.5821, 0.1814, 0.6741], ["O", 0.247, 0.0404, 0.953], ["Hf", 0.8634, 0.1239, 0.6025], ["O", 0.2224, 0.5687, 0.6647], ["O", 0.477, 0.0334, 0.489], ["O", 0.2941, 0.2225, 0.4874], ["O", 0.3832, 0.4543, 0.7381], ["O", 0.3507, 0.3425, 0.8186], ["O", 0.0871, 0.3485, 0.8215], ["O", 0.1536, 0.3943, 0.5309], ["O", 0.3525, 0.6545, 0.7918], ["O", 0.5533, 0.9475, 0.5685], ["O", 0.4316, 0.3819, 0.6637], ["O", 0.5056, 0.7054, 0.9518], ["O", 0.6401, 0.8829, 0.8153], ["Hf", 0.7337, 0.2357, 0.7136], ["O", 0.081, 0.6053, 0.7874], ["Hf", 0.911, 0.6734, 0.6097], ["O", 0.4388, 0.2115, 0.5508], ["O", 0.0265, 0.7217, 0.9519], ["Hf", 0.6761, 0.8562, 0.6073], ["Al", 0.7506, 0.8309, 0.8554], ["O", 0.2418, 0.0551, 0.8736], ["Hf", 0.3481, 0.9372, 0.9045], ["O", 0.7861, 0.9897, 0.8665], ["Al", 0.5161, 0.4607, 0.706], ["Hf", 0.3852, 0.9212, 0.601], ["Hf", 0.184, 0.7229, 0.6347], ["Hf", 0.9711, 0.4104, 0.5267], ["O", 0.8514, 0.4362, 0.8236], ["O", 0.04, 0.7729, 0.8545], ["O", 0.3718, 0.8763, 0.9809], ["O", 0.6571, 0.1936, 0.5875], ["Hf", 0.633, 0.1175, 0.9103], ["O", 0.6124, 0.6891, 0.5917], ["O", 0.2926, 0.9924, 0.5534], ["O", 0.2351, 0.9067, 0.6418], ["O", 0.4322, 0.4689, 0.4834], ["O", 0.8802, 0.3276, 0.4782], ["O", 0.8787, 0.3625, 0.9866], ["Hf", 0.9166, 0.3054, 0.8647], ["Al", 0.8539, 0.888, 0.5207], ["Hf", 0.714, 0.0602, 0.8039], ["O", 0.0383, 0.1905, 0.9595], ["O", 0.8517, 0.1781, 0.8104], ["Hf", 0.6336, 0.638, 0.9148], ["O", 0.1599, 0.6607, 0.4547], ["O", 0.0291, 0.0749, 0.6175], ["Hf", 0.2934, 0.9841, 0.7763], ["O", 0.5312, 0.9026, 0.6524], ["O", 0.7518, 0.8107, 0.4879], ["O", 0.7875, 0.9871, 0.6402], ["O", 0.5996, 0.1609, 0.8457], ["O", 0.8203, 0.2473, 0.6535], ["Al", 0.8926, 0.0619, 0.9043], ["O", 0.0334, 0.0212, 0.7055], ["Hf", 0.6983, 0.5324, 0.8049], ["O", 0.5916, 0.391, 0.8033], ["O", 0.5544, 0.5977, 0.6765], ["Hf", 0.2222, 0.2103, 0.8359]]}, "definitions": "The barrier for holes is the channel's valence edge less the insulator's, and that for electrons is the insulator's conduction edge less the channel's. By our own rule, the glass's valence edge passes over one filled level for every 20 anions, which in oxides usually puts it 0.2 to 0.7 eV under the highest, and with nitrogen can put it further. Its conduction edge passes over up to as many empty levels that are spread over fewer than ten atoms.", "run_times": ["r²SCAN and HSE06 on the channel's crystal in our DFT code (8 atoms): 26 s on 16 vCPUs (Intel Xeon).", "melt, quench and vibrations of the glass with PET-MAD, 6 runs (116 atoms): 1,861 to 2,797 s each on 4 vCPUs (AMD EPYC).", "r²SCAN relaxation of the glass in our DFT code, 6 runs (116 atoms): 190 to 754 s each on 16 vCPUs (AMD EPYC, Intel Xeon).", "levels of the glass in our DFT code, once with HSE06 and twice with dielectric-dependent PBE0, 6 runs (116 atoms): 586 to 992 s each on 16 vCPUs (AMD EPYC, Intel Xeon).", "melt and quench of the insulator on the channel with PET-MAD, 10 runs (220 atoms): 647 to 1,498 s each on 16 vCPUs (AMD EPYC, Intel Xeon).", "r²SCAN relaxation of the stack in our DFT code, 10 runs (220 atoms): 122 to 274 s each on 16 vCPUs (AMD EPYC, Intel Xeon)."]}